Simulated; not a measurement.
{"formula": "Pd2Cu3Zn", "space_group": "C2/m", "property": "electric field gradients and quadrupole couplings", "method": {"name": "r²SCAN", "program": "our DFT code", "known_error": "In our tests on 74 crystals, 83 quadrupole couplings of various elements lay typically 10% from the measured ones, and within 25% four times in five, though small ones can be far off."}, "notes": ["The gradients are for atoms at rest. Vzz is the tensor's principal value of largest size. A coupling is the size of eQVzz/h, for the isotope's tabulated quadrupole moment Q (Stone, IAEA, INDC(NDS)-0833, 2021). A site's number counts its element's sites in the structure's order."], "caution": "Some of these results are doubtful; see the notes after them.", "values": {"sites": {"Pd1": {"Vzz_1e21_V_per_m2": 3.06, "asymmetry": 0.65, "isotope": "105Pd", "quadrupole_coupling_size_MHz": 48.8, "highest_NQR_line_MHz": 13.7}, "Pd2": {"Vzz_1e21_V_per_m2": 1.86, "asymmetry": 0.37, "isotope": "105Pd", "quadrupole_coupling_size_MHz": 29.7, "highest_NQR_line_MHz": 8.69}, "Cu1": {"Vzz_1e21_V_per_m2": 1.58, "asymmetry": 0.01, "Vzz_axis": "at 77° to its shortest bond (to Cu)", "isotope": "63Cu", "quadrupole_coupling_size_MHz": 8.4, "highest_NQR_line_MHz": 4.2}, "Cu2": {"Vzz_1e21_V_per_m2": 2.22, "asymmetry": 0.57, "Vzz_axis": "along b", "isotope": "63Cu", "quadrupole_coupling_size_MHz": 11.8, "highest_NQR_line_MHz": 6.22}, "Cu3": {"Vzz_1e21_V_per_m2": 1.6, "asymmetry": 0.01, "Vzz_axis": "at 76° to its shortest bond (to Cu)", "isotope": "63Cu", "quadrupole_coupling_size_MHz": 8.52, "highest_NQR_line_MHz": 4.26}, "Zn": {"Vzz_1e21_V_per_m2": 3.25, "asymmetry": 0.52, "isotope": "67Zn", "quadrupole_coupling_size_MHz": 9.57, "highest_NQR_line_MHz": 2.74}}}, "structure": {"cell": {"a": 11.262, "b": 3.69, "c": 8.365, "beta": 116.55}, "sites": [["Pd", "4i", 0.0292, 0, 0.3585], ["Pd", "4i", 0.2907, 0, 0.641], ["Cu", "4i", 0.1205, 0, 0.1114], ["Cu", "4i", 0.2134, 0, 0.8888], ["Cu", "4i", 0.4544, 0, 0.1129], ["Zn", "4i", 0.3705, 0, 0.3707]], "relaxed_in": "r²SCAN", "starting_structure": "a calculated one from the Alexandria database"}, "ground_state": {"method": "r²SCAN", "program": "our DFT code", "energy_above_hull_meV_per_atom": 68, "magnetic_order": "none"}, "notes_on_the_results": {"notes": ["By Löwdin's projections, Cu1's d orbitals hold 9.80 electrons, and dxy + dx²−y² − (dxz + dyz)/2 − dz² is −0.01, with z along the axis of Vzz; Cu2's d orbitals hold 9.81 electrons, and dxy + dx²−y² − (dxz + dyz)/2 − dz² is 0.00, with z along the axis of Vzz; Cu3's d orbitals hold 9.80 electrons, and dxy + dx²−y² − (dxz + dyz)/2 − dz² is 0.00, with z along the axis of Vzz. These counts move charge from anions to cations, so they compare only between sites with like neighbours, and to about 0.03 electron. A positive imbalance makes Vzz more positive, but uneven p orbitals, which aren't counted, often outweigh it.", "The gradient at Pd1 and Pd2 is what is left of large parts that cancel. In our repeats of gradients over 0.3 × 10²¹ V/m² that passed our other checks, our DFT code's and VASP's sizes differed by over a quarter at 3 of 36 sites of Pd and 12 of 55 of Pt.", "At Pd1, Pd2 and Zn, a coarser mesh of k-points may change the gradient by up to a quarter, or by 0.04 × 10²¹ V/m² where it is small."]}, "run_times": {"this_property": ["Our DFT code, r²SCAN single point with electric field gradients, 2 runs (12 atoms): 21 s (675 k-points) and 39 s (1,152 k-points) on 16 vCPUs (AMD EPYC).", "Our DFT code, r²SCAN single point (12 atoms, 675 k-points): 25 s on 16 vCPUs (AMD EPYC).", "Together these used 23 vCPU-minutes."]}}